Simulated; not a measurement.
{"formula": "SrPt3P", "space_group": "P4/nmm", "property": "Bader charges", "method": {"name": "r²SCAN, with Bader's analysis of the density", "program": "our DFT code", "known_error": "In our tests on over 100 crystals, our DFT code's and VASP's mean charges of an element differed by 0.01 e in the median, and by about 0.3 e at most, in perchlorates, where our DFT code's match a calculation with all the electrons."}, "notes": ["Sites are numbered by element in the order of the structure's list, and are given only where an element's atoms differ by 0.05 e or more.", "A Bader charge is not an oxidation state: in a salt it's usually smaller, and in an alloy it also counts how the atoms share the space.", "Our own script averages the atoms' charges, and gives any maximum of the density on a bond between two like atoms of a non-metal or metalloid to those atoms.", "Electrons between the atoms, as in an electride, count as an atom's unless the density has a maximum there.", "The values leave out spin–orbit coupling."], "structure": {"origin_choice": 2, "cell": {"a": 5.834, "c": 5.416}, "sites": [["Sr", "2a", 0.75, 0.25, 0], ["Pt", "2c", 0.25, 0.25, 0.1367], ["Pt", "4e", 0, 0, 0.5], ["P", "2c", 0.25, 0.25, 0.724]], "relaxed_in": "r²SCAN", "starting_structure": "a calculated one from the Materials Cloud three-dimensional crystals database, as copied in the data set Massive Atomic Diversity"}, "values": {"mean_charges_e": {"Sr": 1.44, "Pt": -0.48, "P": 0.01}, "charges_of_unlike_sites_e": {"Pt1": -0.7, "Pt2": -0.37}, "mean_basin_volumes_Å3": {"Sr": 16.1, "Pt": 20.7, "P": 13.9}}, "ground_state": {"method": "r²SCAN", "program": "our DFT code", "energy_above_hull_meV_per_atom": 0, "magnetic_order": "none"}, "run_times": {"this_property": ["Our DFT code, r²SCAN single point with Bader charges (10 atoms, 490 k-points): 15 s on 4 vCPUs (AMD EPYC)."]}}